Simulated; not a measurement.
{"series": "Capture at the levels of F_N–Sn_Ga in wurtzite GaN", "what_changes": "the charge", "about": "These values are gathered from the members' own records, and the series may have further members that aren't given here. A pair of members is compared in the methods that have both. The methods disagree on it if two put it in opposite orders, each by more than any stated margin, and it's otherwise too close to tell if one is within that margin. Signs are counted likewise. A percentage is null where the mean size is within the margin. Agreement between methods doesn't show that they're right.", "quantities": [{"quantity": "the level above the valence band, in eV", "methods_and_checks": ["DFT, in supercells of 120 to 224 sites, with the screened hybrid HSE06, r²SCAN with 1/ε∞ of exact exchange (DD-r²SCAN), the middle-range hybrid HISS and plain r²SCAN. Each has its own band edges and its own curves, along the line between the two charges' minima. A small v is a vacancy. HSE06's levels passed their lab check, missing 55 measured ones, mostly in Si, Ge and GaN, by 0.13 eV on average (10% of the gap), while HISS's and r²SCAN's failed it. HSE06's differences within a host missed by 0.14 eV, nearly their own mean size, its only three in oxides were about 0.4 eV too shallow, and no gate oxide or silicon nitride was checked."], "members": [{"member": "(+3/+2)", "note": "+2 is never the stable charge. Its own record has further notes.", "HSE06": 1.32, "DD-r²SCAN": 1.49, "HISS": 1.75, "r²SCAN": 0.71}, {"member": "(+2/+1)", "note": "+2 is never the stable charge.", "HSE06": 1.16, "DD-r²SCAN": 1.41, "HISS": 1.58, "r²SCAN": 0.64}], "agreement": {"margin": 0.03, "all methods": {"on_each_member's_sign": {"disagree": 0}, "on_each_pair's_order": {"disagree": 0}}, "DD-r²SCAN against HSE06": {"on_each_member's_sign": {"disagree": 0}, "on_each_pair's_order": {"disagree": 0}, "mean_difference": 0.21, "mean_absolute_difference_as_percent_of_the_mean_size": 16.9, "mean_absolute_difference_in_changes_between_members_as_percent_of_their_mean_size": 50.0}, "HISS against HSE06": {"on_each_member's_sign": {"disagree": 0}, "on_each_pair's_order": {"disagree": 0}, "mean_difference": 0.425, "mean_absolute_difference_as_percent_of_the_mean_size": 34.3, "mean_absolute_difference_in_changes_between_members_as_percent_of_their_mean_size": 6.2}, "r²SCAN against HSE06": {"on_each_member's_sign": {"disagree": 0}, "on_each_pair's_order": {"disagree": 0}, "mean_difference": -0.565, "mean_absolute_difference_as_percent_of_the_mean_size": 45.6, "mean_absolute_difference_in_changes_between_members_as_percent_of_their_mean_size": 56.3}}}, {"quantity": "the mean of the two charges' relaxation energies, in eV", "methods_and_checks": ["DFT, in supercells of 120 to 224 sites, with the screened hybrid HSE06, r²SCAN with 1/ε∞ of exact exchange (DD-r²SCAN), the middle-range hybrid HISS and plain r²SCAN. Each has its own band edges and its own curves, along the line between the two charges' minima. A small v is a vacancy. These missed their lab check: 20 in HSE06, mostly in GaN, were too large by 0.17 eV on average (53% of their mean), as an offset and not a factor, though changes within a host were good to 28%."], "members": [{"member": "(+3/+2)", "note": "+2 is never the stable charge. Its own record has further notes. r²SCAN's rests on an extended curve.", "HSE06": 1.25, "DD-r²SCAN": 1.33, "HISS": 1.44, "r²SCAN": 1.16}, {"member": "(+2/+1)", "note": "+2 is never the stable charge.", "HSE06": 0.89, "DD-r²SCAN": 0.91, "HISS": 0.98, "r²SCAN": 0.82}], "agreement": {"margin": 0.03, "all methods": {"on_each_member's_sign": {"disagree": 0}, "on_each_pair's_order": {"disagree": 0}}, "DD-r²SCAN against HSE06": {"on_each_member's_sign": {"disagree": 0}, "on_each_pair's_order": {"disagree": 0}, "mean_difference": 0.05, "mean_absolute_difference_as_percent_of_the_mean_size": 4.7, "mean_absolute_difference_in_changes_between_members_as_percent_of_their_mean_size": 16.7}, "HISS against HSE06": {"on_each_member's_sign": {"disagree": 0}, "on_each_pair's_order": {"disagree": 0}, "mean_difference": 0.14, "mean_absolute_difference_as_percent_of_the_mean_size": 13.1, "mean_absolute_difference_in_changes_between_members_as_percent_of_their_mean_size": 27.8}, "r²SCAN against HSE06": {"on_each_member's_sign": {"disagree": 0}, "on_each_pair's_order": {"disagree": 0}, "mean_difference": -0.08, "mean_absolute_difference_as_percent_of_the_mean_size": 7.5, "mean_absolute_difference_in_changes_between_members_as_percent_of_their_mean_size": 5.6}}}, {"quantity": "the classical barrier to capturing an electron, in eV, where the level is in the gap and the curves give one under 2.5", "methods_and_checks": ["DFT, in supercells of 120 to 224 sites, with the screened hybrid HSE06, r²SCAN with 1/ε∞ of exact exchange (DD-r²SCAN), the middle-range hybrid HISS and plain r²SCAN. Each has its own band edges and its own curves, along the line between the two charges' minima. A small v is a vacancy. These missed their lab check: half of 16 in HSE06 were 0.12 to 2.3 eV where the measured activation energy is under 0.09, so a high one doesn't show that the real capture is slow."], "members": [{"member": "(+3/+2)", "note": "+2 is never the stable charge. Its own record has further notes. HSE06's and r²SCAN's rest on an extended curve.", "r²SCAN": 0.07}, {"member": "(+2/+1)", "note": "+2 is never the stable charge. HSE06's, DD-r²SCAN's and r²SCAN's rest on an extended curve."}]}, {"quantity": "the classical barrier to capturing a hole, in eV, where the level is in the gap and the curves give one under 2.5", "methods_and_checks": ["DFT, in supercells of 120 to 224 sites, with the screened hybrid HSE06, r²SCAN with 1/ε∞ of exact exchange (DD-r²SCAN), the middle-range hybrid HISS and plain r²SCAN. Each has its own band edges and its own curves, along the line between the two charges' minima. A small v is a vacancy. These missed their lab check: half of 16 in HSE06 were 0.12 to 2.3 eV where the measured activation energy is under 0.09, so a high one doesn't show that the real capture is slow."], "members": [{"member": "(+3/+2)", "note": "+2 is never the stable charge. Its own record has further notes.", "HSE06": 0.0, "DD-r²SCAN": 0.01, "HISS": 0.03, "r²SCAN": 0.05}, {"member": "(+2/+1)", "note": "+2 is never the stable charge.", "HSE06": 0.03, "r²SCAN": 0.01}]}]}